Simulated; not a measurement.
{"formula": "Na3Ca2US6", "space_group": "C2/m", "property": "refractive index and optical absorption", "method": {"name": "r²SCAN by independent particles, moved to HSE06's gap, without excitons, local fields, phonons or spin–orbit coupling", "program": "dft", "known_error": "We have no test on magnets, and in our tests on 54 other crystals with direct gaps over 1.2 eV, it missed the refractive index measured below the gap by 3% on average."}, "notes": ["In a magnet one shift for all transitions is crude, and those within an ion's own shell, which colour many such crystals, are missing. With uranium, spin–orbit coupling could lower the edge by anything from almost nothing to about 1.2 eV, and no value from this spectrum is corrected for that. If p, d or f levels of uranium form a band edge, spin–orbit coupling mixes them, which can brighten a weak or forbidden transition, though not one that parity forbids, and can shrink the spread between polarisations. r²SCAN misplaces the f levels of uranium, so the transitions from or to them are unreliable.", "Spin–orbit coupling, which is left out, splits a partly filled f shell, and may change the gap and this spectrum markedly.", "The onsets share the error of HSE06's gap. We have no test on such magnets, and in our tests on four magnetic dioxides of actinides HSE06 missed the measured gap by 0.3 eV on average.", "The remaining notes are on the crystal's structure and ground state.", "A partly filled 5f shell has several states in r²SCAN, and a calculation can end in one that is up to 0.1 eV per atom above the lowest, with another gap and another ranking of the magnetic orders.", "The ground state's moments on uranium are the spins alone, without the orbital moments that spin–orbit coupling brings. The real moments on uranium, and their order, may be quite different, or they may vanish.", "r²SCAN puts the filled 5f levels of uranium too high and the empty ones too low, so the real gap may be much wider than r²SCAN's.", "With spin–orbit coupling a gap in r²SCAN is usually too narrow, so it needn't be nearer the real one than the gap without.", "r²SCAN can choose the wrong magnetic order, or give one to a crystal that really has none."], "caution": "Some of these results are doubtful; see the notes after them.", "structure": {"cell": {"a": 6.953, "b": 12.045, "c": 6.979, "beta": 109.5}, "sites": [["Na", "2a", 0, 0, 0], ["Na", "4g", 0, 0.3317, 0], ["Ca", "4h", 0, 0.1667, 0.5], ["U", "2d", 0, 0.5, 0.5], ["S", "4i", 0.2634, 0, 0.7258], ["S", "8j", 0.2331, 0.3434, 0.7298]], "relaxed_in": "r²SCAN", "starting_structure": "a calculated one from the Alexandria database"}, "values": {"refractive_index_at_long_wavelengths": 2.12, "electronic_permittivity": 4.5, "refractive_index_at_589_nm": 2.21, "refractive_index_at_589_nm_by_polarisation": {"perpendicular to the ab plane": 2.16, "along b": 2.24, "along a": 2.24}, "birefringence_at_long_wavelengths": 0.071, "birefringence_at_589_nm": 0.085, "abbe_number": 16, "onset_of_direct_absorption_at_1_per_μm_eV": 3.64, "onset_above_band_gap_eV": 0.64, "onset_of_direct_absorption_at_10_per_μm_eV": 3.82, "direct_absorption_at_589_nm_per_μm": 0, "efficiency_of_an_ideal_solar_cell_0.5_μm_thick_by_direct_absorption_percent": 1.5}, "ground_state": {"method": "r²SCAN", "program": "dft", "energy_above_hull_meV_per_atom": 0, "magnetic_order": "antiferromagnetic"}, "notes_on_the_results": {"notes": ["Every transition is moved up by 1.47 eV, which makes the least direct gap 3.01 eV, as in HSE06. That is also its band gap.", "The transition across r²SCAN's least direct gap is forbidden or nearly so: its Kane energy 2|p|²/m is under 0.01 eV. The first transition at that point whose mean Kane energy is 1 eV or more lies 2.60 eV higher.", "Direct absorption that is under 1 per μm, but can still matter in a thick piece, begins at the least direct gap of 3.01 eV.", "Some polarisation reaches 1 per μm at 3.08 eV, but from 3.12 to 3.63 eV none does, and only at 3.67 eV do they all. The first polarisation lies along a and the last nearly perpendicular to the bc plane, 11° apart. In between, the strongest absorption falls back to 0.00 per μm, at 3.58 eV.", "Up to 10 eV, the mean ε₂, smoothed by 0.1 eV, has peaks of 3.8 at 4.3 eV, 5.1 at 6.7 eV and 6.7 at 9.1 eV.", "Sunlight (AM1.5G) offers 1.8 mA/cm² above the band gap of 3.01 eV, of which a film 500 nm thick on a mirror, with no reflection at its front, absorbs 0.6. With only the radiative loss of a perfect absorber with that gap, a film's efficiency would be 1.5%.", "A weaker band lies below the main absorption, and the onset at 1 per μm may be either's."]}, "run_times": {"this_property": ["HSE06 single point with band energies, 2 runs (24 atoms, 12 k-points, bands at 6 k-points, spin-polarised): 4.8 to 11 min each on 16 vCPUs.", "PBEsol+U single point, 2 runs (24 atoms, 9 k-points, spin-polarised): 30 to 31 s each on 4 vCPUs (Intel Xeon).", "PBEsol+U search for the lowest filling of the orbitals (24 atoms, 9 k-points, spin-polarised, light settings): 31 s on 4 vCPUs (Intel Xeon).", "r²SCAN single point with independent-particle optics, 2 runs (24 atoms, 80 k-points, spin-polarised): 67 s (1 k-point for the optics, 85 empty bands) and 17 min (146 empty bands, k·p interpolation between the k-points) on 16 vCPUs.", "Together these used 9.3 vCPU-hours."]}}